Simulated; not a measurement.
{"formula": "K5PdAuO2", "space_group": "P4/mmm", "property": "electric field gradients and quadrupole couplings", "method": {"name": "r²SCAN+rVV10", "program": "dft", "known_error": "These runs use's own PAW data, which differ from the ground state's."}, "notes": ["The gradients are for atoms at rest. Vzz is the tensor's principal value of largest size. A coupling is the size of eQVzz/h, for the isotope's tabulated quadrupole moment Q (Stone, IAEA, INDC(NDS)-0833, 2021). A site's number counts its element's sites in the structure's order.", "Spin–orbit coupling is left out, which can move the gradients at and beside Au. In our tests it moved some heavy elements' by next to nothing, and Bi's in Bi₂Se₃ by over half.", "The remaining notes are on the crystal's structure and ground state.", "The ground state's two gaps alone don't show whether spin–orbit coupling has inverted the bands."], "caution": "The crystal's structure or ground state is in some doubt; see the notes after the results.", "values": {"sites": {"K1": {"Vzz_1e21_V_per_m2": -8.35, "asymmetry": 0.0, "isotope": "39K", "quadrupole_coupling_size_MHz": 12.2, "highest_NQR_line_MHz": 6.09}, "K2": {"Vzz_1e21_V_per_m2": -8.25, "asymmetry": 0.3, "isotope": "39K", "quadrupole_coupling_size_MHz": 12.0, "highest_NQR_line_MHz": 6.11}, "Pd": {"Vzz_1e21_V_per_m2": null}, "Au": {"Vzz_1e21_V_per_m2": -0.4, "asymmetry": 0.0, "Vzz_axis": "along c", "isotope": "197Au", "quadrupole_coupling_size_MHz": 5.3, "highest_NQR_line_MHz": 2.65}, "O": {"Vzz_1e21_V_per_m2": 6.26, "asymmetry": 0.0, "isotope": "17O", "quadrupole_coupling_size_MHz": 3.88, "highest_NQR_line_MHz": 1.16}}}, "structure": {"cell": {"a": 5.229, "c": 9.108}, "sites": [["K", "1a", 0, 0, 0], ["K", "4i", 0, 0.5, 0.2873], ["Pd", "1b", 0, 0, 0.5], ["Au", "1c", 0.5, 0.5, 0], ["O", "2g", 0, 0, 0.275]], "relaxed_in": "r²SCAN+rVV10", "starting_structure": "a calculated one from the Alexandria database"}, "ground_state": {"method": "r²SCAN+rVV10", "program": "dft", "energy_above_hull_meV_per_atom": 95, "magnetic_order": "none"}, "notes_on_the_results": {"notes": ["In 10²¹ V/m², Vzz comes out as −16.5 (asymmetry 0.00) at Pd. That isn't given as a value, since it's what is left of large parts that cancel, on which our codes have disagreed.", "By Löwdin's projections in the DFT code, Au's d orbitals hold 9.96 electrons, and dxy + dx²−y² − (dxz + dyz)/2 − dz² is 0.00, with z along the axis of Vzz. These counts move charge from anions to cations, so they compare only between sites with like neighbours, and to about 0.03 electron. A positive imbalance makes Vzz more positive, but uneven p orbitals, which aren't counted, often outweigh it.", "The gradient at Au is less sure than the known error says. Those of linear gold(I) were 11 to 38% too small, and those of square-planar gold(III) up to 1.9 mm/s off, most of all where the measured one is near zero.", "The remaining notes are on the crystal's structure and ground state.", "In r²SCAN+rVV10, a gap as narrow as this crystal's is often half the real one, or less."]}, "run_times": {"this_property": ["r²SCAN+rVV10 single point with electric field gradients (9 atoms, 150 k-points): 29 s on 4 vCPUs (Intel Xeon).", "r²SCAN+rVV10 single point (9 atoms, 150 k-points): 25 s on 4 vCPUs (Intel Xeon).", "Together these used 3.6 vCPU-minutes."]}}